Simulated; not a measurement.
{"formula": "Sr2YGaS5", "space_group": "Cmc2_1", "property": "relaxed structure and formation energy", "method": {"name": "r²SCAN", "program": "dft", "known_error": "On compounds other than oxides and halides in our tests, it missed measured formation enthalpies by 0.06 eV per atom and volumes by 1.6% on average. Its competing phases and elements may have used any of our builds. Put on one zero, their energies agreed within 0.13 meV per atom in nine of ten, but about one magnetic run in fifty ended in another state."}, "notes": ["A learned potential took the relaxation's first steps, and DFT finished it. No distortion of lower symmetry was looked for, except any that an order of spins or orbitals brings, so the crystal may be unstable against one.", "The hull is built from a list of measured and predicted phases of these elements, in the same method. Most of those were relaxed by a learned potential and then loosely by DFT, which in a few left the potential's cell as it was.", "In our tests the cohesive energies of 22 transition metals missed by 0.4 eV per atom on average, and a compound carries its elements' errors in proportion.", "A label such as Sr1 counts that element's sites, in the structure's order.", "Our list of phases has no other structure of this formula, so none was compared.", "The gap in r²SCAN is typically 20 to 30% too narrow, by our tests."], "structure": {"cell": {"a": 3.94, "b": 17.787, "c": 12.364}, "sites": [["Sr", "4a", 0, 0.1158, 0], ["Sr", "4a", 0, 0.126, 0.3568], ["Y", "4a", 0, 0.2069, 0.6545], ["Ga", "4a", 0, 0.4439, 0.2515], ["S", "4a", 0, 0.0438, 0.6482], ["S", "4a", 0, 0.2935, 0.0069], ["S", "4a", 0, 0.319, 0.3097], ["S", "4a", 0, 0.3542, 0.6755], ["S", "4a", 0, 0.4975, 0.9094]], "relaxed_in": "r²SCAN", "before_relaxation": {"source": "a calculated one from the Alexandria database", "space_group": "Cmc2_1", "cell": {"a": 3.955, "b": 17.928, "c": 12.389}, "sites": [["Sr", "4a", 0, 0.1164, 0], ["Sr", "4a", 0, 0.1253, 0.3578], ["Y", "4a", 0, 0.2078, 0.655], ["Ga", "4a", 0, 0.4432, 0.2498], ["S", "4a", 0, 0.0453, 0.6448], ["S", "4a", 0, 0.2931, 0.007], ["S", "4a", 0, 0.3185, 0.3102], ["S", "4a", 0, 0.3545, 0.6758], ["S", "4a", 0, 0.4981, 0.9089]]}}, "values": {"formation_energy_eV_per_atom": -2.022, "energy_above_hull_meV_per_atom": 19, "cohesive_energy_eV_per_atom": 4.84, "band_gap_eV": 2.23, "gap_is_direct": true, "least_direct_gap_eV": 2.23, "density_g_per_cm3": 3.79, "volume_Å3_per_atom": 24.07, "magnetic_order": "none", "dimensions_of_bonding": 3, "is_polar": true, "nearest_neighbours_Å": {"Ga–S": 2.21, "Y–S": 2.63, "Sr–S": 2.98}, "neighbours": {"Sr1": "8 S at 2.98 to 3.38 Å", "Sr2": "7 S (6 at 3.00 to 3.06 and 1 at 3.48 Å) [2 more S at 3.89 to 3.97 Å]", "Y": "6 S at 2.63 to 2.90 Å [YS₆ octahedron, uneven bonds, angles 82 to 96°]", "Ga": "4 S (1 at 2.21, 1 at 2.33 and 2 at 2.36 Å) [GaS₄ tetrahedron, angles 100 to 116°]", "S1": "2 Ga at 2.36 Å (113° apart), 1 Y at 2.90 Å and 1 Sr at 3.38 Å", "S2": "2 Y at 2.68 Å (94° apart) and 3 Sr (2 at 3.06 and 1 at 3.16 Å)", "S3": "1 Ga at 2.33 Å, 2 Y at 2.79 Å and 3 Sr (2 at 3.28 and 1 at 3.48 Å)", "S4": "1 Y at 2.63 Å and 4 Sr (2 at 2.98 and 2 at 3.00 Å)", "S5": "1 Ga at 2.21 Å and 4 Sr (2 at 3.02 and 2 at 3.09 Å)"}, "shortest_distances_of_other_pairs_Å": {"Y–Ga": 3.54, "Sr–Ga": 3.8, "Sr–Sr": 3.94, "Y–Y": 3.94, "Ga–Ga": 3.94, "Sr–Y": 3.95}, "lowest_mixture_of_other_formulas": [{"formula": "SrGa2S4", "space_group": "Fddd", "share_of_atoms": 0.389, "formation_energy_eV_per_atom": -1.379, "structure_is_from": "the Materials Project"}, {"formula": "SrY2S4", "space_group": "Pnma", "share_of_atoms": 0.389, "formation_energy_eV_per_atom": -2.462, "structure_is_from": "the Materials Project"}, {"formula": "SrS", "space_group": "Fm-3m", "share_of_atoms": 0.222, "formation_energy_eV_per_atom": -2.464, "structure_is_from": "the Materials Project"}], "energy_above_that_mixture_meV_per_atom": 19}, "notes_on_the_results": {"notes": ["Through its 8 S, Sr1 shares faces with 2 Sr, edges with 4 Sr, 3 Y and 2 Ga, and corners with 4 Sr, 3 Y and 2 Ga. Through its 7 S, Sr2 shares faces with 2 Sr, edges with 4 Sr and 3 Y, and corners with 4 Sr, 2 Y and 3 Ga. Through its 6 S, Y shares edges with 6 Sr, 2 Y and 2 Ga, and corners with 5 Sr. Through its 4 S, Ga shares edges with 2 Sr and 2 Y, and corners with 5 Sr and 2 Ga (Ga–S–Ga 113°).", "The formation energy is relative to fcc Sr (ferromagnetic in r²SCAN, unlike the real metal; the moments lower that metal by about 8 meV per Sr atom), hcp Y (ferromagnetic in r²SCAN, unlike the real metal; the moments lower that metal by about 40 meV per Y atom), α-Ga and orthorhombic S₈.", "No moments survive from a start with parallel spins.", "The band gap is direct, at Γ."]}, "run_times": {"relaxation_and_ground_state": ["The learned potential PET-MAD, first guess at the structure, which DFT may not use (18 atoms): 13 s on 4 vCPUs (AMD EPYC).", "r²SCAN single point, 2 runs (18 atoms): 24 s (24 k-points, spin-polarised) and 42 s (120 k-points) on 4 vCPUs (AMD EPYC).", "r²SCAN relaxation (18 atoms, 24 k-points, 8 steps): 38 s on 4 vCPUs (AMD EPYC).", "r²SCAN single point with band energies (18 atoms, 24 k-points, bands at 48 k-points): 19 s on 16 vCPUs (AMD EPYC).", "r²SCAN single point with band energies (18 atoms, 24 k-points, bands at 4 k-points): 26 s on 4 vCPUs (AMD EPYC).", "Together these used 15 vCPU-minutes."]}}